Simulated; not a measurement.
{"series": "Films of Li2PdAl (space group F-43m) with diffuse faces", "what_changes": "the face and the current's direction", "about": "These values are gathered from the members' own records, and the series may have further members that aren't given here. A pair of members is compared in the methods that have both. The methods disagree on it if two put it in opposite orders, each by more than any stated margin, and it's otherwise too close to tell if one is within that margin. Signs are counted likewise. A percentage is null where the mean size is within the margin. Agreement between methods doesn't show that they're right.", "quantities": [{"quantity": "the resistivity at 10 nm and 295 K, in µΩ cm", "methods_and_checks": ["Plane-wave PAW DFT, on perfect crystals, each at its functional's own 0 K lattice. Each film or square line is a flawless single crystal at 295 K, with the bulk's bands, and with walls that are assumed to scatter every electron diffusely. Grain boundaries, liners, surface states and confinement are left out, so the narrowest widths only show that model's limit. It's solved in the relaxation-time approximation, in which each state takes the transport time of the nearest patch of the Fermi surface in the bulk's full Boltzmann solution for scattering by phonons. A mean is over 192 evenly spread orientations, as for long grains in series. This model passed its lab check on elemental metals' films. With diffuse faces the main method differed from 16 measured rises in resistivity of thin single-crystal films, of 6 elemental metals and nearly all from one laboratory, by 39% on average (12 too low), where our limit for passing is 50%, and gave about half of the one magnet's. It differed from 12 less certain values by a factor of 1.5 on average. An earlier study of this model missed a stricter limit on more films. Lines are unchecked. No compound has a firm check. The indices count a conventional cell whose a, b and c are 6.07, 6.07 and 6.07 Å."], "members": [{"member": "(001), with the current along [110]", "r²SCAN": 12.2, "PBEsol": 11.9, "RPBE": 12.9, "r²SCAN with spin–orbit coupling": 12.3}, {"member": "(001), with the current at right angles to [110]", "r²SCAN": 12.2, "PBEsol": 11.9, "RPBE": 12.9, "r²SCAN with spin–orbit coupling": 12.3}, {"member": "(110), with the current along [1-10]", "r²SCAN": 10.4, "PBEsol": 10.1, "RPBE": 10.9, "r²SCAN with spin–orbit coupling": 10.5}, {"member": "(110), with the current at right angles to [1-10]", "r²SCAN": 11.5, "PBEsol": 11.2, "RPBE": 12.1, "r²SCAN with spin–orbit coupling": 11.6}, {"member": "(111), with the current along [10-1]", "r²SCAN": 11.4, "PBEsol": 11.0, "RPBE": 12.0, "r²SCAN with spin–orbit coupling": 11.5}, {"member": "(111), with the current at right angles to [10-1]", "r²SCAN": 11.4, "PBEsol": 11.0, "RPBE": 12.0, "r²SCAN with spin–orbit coupling": 11.5}], "agreement": {"margin": 0.1, "all methods": {"on_each_member's_sign": {"agree": 6, "disagree": 0}, "on_each_pair's_order": {"agree": 11, "disagree": 0, "too_close_to_tell": 4}}, "PBEsol against r²SCAN": {"on_each_member's_sign": {"agree": 6, "disagree": 0}, "on_each_pair's_order": {"agree": 11, "disagree": 0, "too_close_to_tell": 4}, "mean_difference": -0.333, "mean_absolute_difference_as_percent_of_the_mean_size": 2.9, "mean_absolute_difference_in_changes_between_members_as_percent_of_their_mean_size": 7.0}, "RPBE against r²SCAN": {"on_each_member's_sign": {"agree": 6, "disagree": 0}, "on_each_pair's_order": {"agree": 11, "disagree": 0, "too_close_to_tell": 4}, "mean_difference": 0.617, "mean_absolute_difference_as_percent_of_the_mean_size": 5.4, "mean_absolute_difference_in_changes_between_members_as_percent_of_their_mean_size": 11.3}, "r²SCAN with spin–orbit coupling against r²SCAN": {"on_each_member's_sign": {"agree": 6, "disagree": 0}, "on_each_pair's_order": {"agree": 11, "disagree": 0, "too_close_to_tell": 4}, "mean_difference": 0.1, "mean_absolute_difference_as_percent_of_the_mean_size": 0.9, "mean_absolute_difference_in_changes_between_members_as_percent_of_their_mean_size": 0.0}}}]}